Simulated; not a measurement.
{"formula": "ZnInAlO4", "space_group": "Cmcm", "property": "core-level binding energy in X-ray photoemission", "of": {"line": "O 1s"}, "method": {"name": "HSE06 without the valence electrons' spin–orbit coupling, with a core electron taken out of one atom in a supercell of 56 atoms, and the valence electrons relaxed (ΔSCF)", "program": "dft", "known_error": "In our tests without moments, this calculation in HSE06 missed 25 measured lines of B to Ti by 0.45 eV on average, mostly on the low side."}, "notes": ["The hole leaves the supercell charged. The DFT code adds 0.64 eV for its periodic images, with the electrons' permittivity of 3.6 to 3.7 that it gives in r²SCAN.", "Counted from the valence band's top, an energy tells as much of that top as of the atom's charge, and a spectrum that is counted from the Fermi level would lie higher.", "The sites of O are numbered as the structure lists them, and a value without a site is the mean over its atoms.", "The energies are the calculation's own, with no measured line to set their scale. In the supercell, the DFT code's search for a lower state of the electrons was off. Satellites, vibrations and surfaces are left out.", "The remaining notes are on the crystal's structure and ground state.", "The gap of an oxide of Zn, Cd, In or tetravalent Sn in r²SCAN is often half the real one."], "structure": {"cell": {"a": 5.771, "b": 8.797, "c": 6.348}, "sites": [["Zn", "4c", 0, 0.3353, 0.25], ["In", "4a", 0, 0, 0], ["Al", "4c", 0, 0.6494, 0.25], ["O", "8f", 0, 0.2409, 0.5213], ["O", "8g", 0.2355, 0.5143, 0.25]], "relaxed_in": "r²SCAN", "starting_structure": "a calculated one from the Alexandria database"}, "values": {"binding_energy_from_the_valence_band_top_eV": 527.24, "binding_energy_from_the_valence_band_top_by_site_eV": {"O1": 527.04, "O2": 527.45}, "counted_from": "the valence band's top"}, "ground_state": {"method": "r²SCAN", "program": "dft", "energy_above_hull_meV_per_atom": 92, "magnetic_order": "none"}, "notes_on_the_results": {"notes": ["The same calculation in plain r²SCAN gives a mean of 528.78 eV. Part of that difference is the core's own, and alike in all of the element's crystals."]}, "run_times": {"this_property": ["HSE06 single point (14 atoms, 32 k-points): 10 s on 16 vCPUs (AMD EPYC).", "r²SCAN DFPT permittivity and Born charges with their ground state (14 atoms, 128 k-points, further k-points of its own for the field's response): 21 s on 16 vCPUs (AMD EPYC).", "pydefect, image-charge correction: 1 s on 4 vCPUs (Intel Xeon).", "HSE06 ΔSCF core-level binding energy from a ground state and a spin-polarised core-hole run, 2 runs (56 atoms, 8 k-points): 15 to 16 min each on 16 vCPUs (AMD EPYC).", "r²SCAN single point (14 atoms, 32 k-points): 7 s on 4 vCPUs (AMD EPYC).", "r²SCAN ΔSCF core-level binding energy from a ground state and a spin-polarised core-hole run, 2 runs (56 atoms, 8 k-points): 27 to 50 s each on 16 vCPUs (AMD EPYC).", "Together these used 8.7 vCPU-hours."]}}